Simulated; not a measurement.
{"formula": "Cr3Al4", "space_group": "I4/mmm", "property": "surface energy and work function", "of": {"face": "(1 0 3)", "terminations": ["Al, with Al at 0.30 Å beneath it as cut", "Al, with Cr at 0.38 Å beneath it as cut"]}, "method": {"name": "r²SCAN on a slab", "program": "dft", "known_error": "In our r²SCAN tests on four faces of Fe and Ni, work functions were 0.25 to 1.0 eV too low, and Fe's mean surface energy matched measurement; other magnets' are untested."}, "notes": ["The slab was started in the crystal's magnetic order, and no other was tried at the face.", "The surface stress is rough: in our test on one face of a metal, it went from 0.8 to 1.9 N/m with the mesh and the thickness.", "The moments are sizes, for each element's outermost atoms, however deep those lie. Each is within a sphere whose radius is about 0.4 of its atom's shortest bond, so a change in that bond at the face changes the value by that alone.", "The slab's two sides differ, so its energy and stress are their means, and any pair of numbers is in the order of the terminations.", "The slab is bare and stoichiometric. A learned potential (PET-OMat) chose its cut and starting positions, from which r²SCAN relaxed it, with its middle held. A reconstruction may have been missed, and no other thickness was tried.", "The remaining notes are on the crystal's structure and ground state.", "r²SCAN puts the magnetic metals Cr, Fe and Co too low in energy beside many of their compounds, so one that has been made can seem unstable, most of all where that element is among its competing phases.", "r²SCAN can give a metal moments that are too large, or that the real one lacks, and can choose the wrong order."], "values": {"mean_surface_energy_J_per_m2": 1.91, "work_function_eV": [4.35, 4.25], "mean_tensile_surface_stress_averaged_over_directions_N_per_m": 0.9, "outer_atoms_move_out_from_slab_middle_A": [{"Al": 0.06}, {"Al": 0.07}], "moment_within_spheres_of_topmost_atoms_μB": [{"Cr": 3.17}, {"Cr": 3.63}], "their_moment_within_spheres_in_the_crystal_μB": [{"Cr": 2.1}, {"Cr": 2.1}]}, "structure": {"cell": {"a": 3.032, "c": 21.044}, "sites": [["Cr", "2a", 0, 0, 0], ["Cr", "4e", 0, 0, 0.2814], ["Al", "4e", 0, 0, 0.1485], ["Al", "4e", 0, 0, 0.4308]], "relaxed_in": "r²SCAN", "starting_structure": "a calculated one from the Alexandria database", "slab": {"atoms": 56, "thickness_A": 11.1, "surface_cell": {"a": 3.03, "b": 22.93, "gamma": 90.0}}}, "ground_state": {"method": "r²SCAN", "program": "dft", "energy_above_hull_meV_per_atom": 115, "magnetic_order": "antiferromagnetic"}, "notes_on_the_results": {"notes": ["The cut breaks 28.8 Cr–Al (2.59 to 3.13 Å), 25.9 Al–Al (2.72 to 3.03 Å) and 14.4 Cr–Cr (2.52 to 3.03 Å) bonds per nm², for the two new faces together.", "Another cut of this face gives 1.9 J/m²."]}, "run_times": {"this_property": ["The learned potential PET-OMat, first guess at the structure, which DFT may not use (14 atoms): 11 s on 4 vCPUs (AMD EPYC).", "The learned potential PET-OMat, screening and relaxations of candidate slabs, 4 runs: from 50 s (at most 96 atoms, 1 face) to 2.2 min (at most 96 atoms, 11 faces) on 16 vCPUs (AMD EPYC), summing to 5.2 min.", "r²SCAN relaxation in a fixed cell, 5 runs (spin-polarised, cell with vacuum): from 26 s (14 atoms, 144 k-points, 4 steps) to 8.8 min (56 atoms, 24 k-points, 7 steps) on 16 vCPUs (Intel Xeon), summing to 19 min.", "r²SCAN single point, 8 runs (spin-polarised): from 11 s (14 atoms, 1,296 k-points) to 7.4 min (56 atoms, 54 k-points, cell with vacuum) on 16 vCPUs, summing to 18 min.", "Together these used 11 vCPU-hours.", "These runs were for 5 cuts of its faces together."]}}